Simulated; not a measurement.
{"formula": "SmCrO3", "space_group": "Pnma", "property": "the elastic constants, and the bulk, shear and Young's moduli, in HSE06+D3", "method": {"name": "small strains in HSE06, starting from the crystal as relaxed in HSE06+D3", "program": "dft", "run_in": "HSE06+D3", "as_run": ["The DFT code strained the relaxed crystal in HSE06+D3. Its stresses aren't corrected for its coarse k-mesh, since we make no such correction for a magnetic insulator."], "in_general": "The crystal is relaxed in HSE06, with D3 dispersion if its ground state is in HSE06+D3 or has layers, chains or molecules, and strained slightly along each independent direction, in its magnetic order. Each cell's atoms are relaxed on a coarse k-mesh, and r²SCAN's change of stress on a fine one corrects for that, except in magnetic, correlated or nearly gapless insulators. The moduli are Hill's means at 0 K. The DFT code relaxes the crystal and each strained cell's atoms, and gives the stresses. Our own scripts combine them and fit the constants.", "caveats": ["Our PAW files hold the 4f electrons of Sm in the core, as those of a trivalent ion, so its 4f moments and levels are left out unless a method treats that shell by name."]}, "notes": ["The DFT code strained the relaxed crystal in HSE06+D3. Its stresses aren't corrected for its coarse k-mesh, since we make no such correction for a magnetic insulator."], "structure": {"cell": {"a": 5.472, "b": 7.57, "c": 5.299}, "sites": [["Sm", "4c", 0.0556, 0.25, 0.4866], ["Cr", "4a", 0, 0, 0], ["O", "4c", 0.4765, 0.25, 0.5885], ["O", "8d", 0.2054, 0.5466, 0.7032]], "relaxed_in": "HSE06+D3", "starting_structure": "a calculated one from the Materials Project"}, "values": {"bulk_modulus_in_HSE06+D3_in_GPa": 213, "shear_modulus_in_HSE06+D3_in_GPa": 108, "Young's_modulus_in_HSE06+D3_in_GPa": 278}, "notes_on_the_results": {"notes": ["Elastic constants in GPa (atoms relaxed under strains of about 1%, x along a and y in the plane of a and b): C₁₁ = 305, C₁₂ = 126, C₁₃ = 179, C₂₂ = 392, C₂₃ = 138, C₃₃ = 340, C₄₄ = 104, C₅₅ = 129, C₆₆ = 125.", "A polycrystal, by Hill's mean: bulk modulus 213 GPa, shear modulus 108 GPa, Young's modulus 278 GPa, Poisson's ratio 0.28."]}, "run_times": {"this_calculation": ["HSE06+D3 relaxation in a fixed cell for the elastic constants, 7 runs (20 atoms, 24 k-points, spin-polarised): from 7.2 min (5 steps) to 14 min (6 steps) on 16 vCPUs, summing to 70 min."]}}